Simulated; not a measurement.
{"formula": "ZrVCo", "space_group": "Amm2", "property": "relaxed structure and formation energy", "method": {"name": "r²SCAN", "program": "dft", "known_error": "On magnetic metals in our tests, it missed measured formation enthalpies by 0.08 eV per atom and volumes by 2% on average. Its competing phases and elements may have used any of our builds. Put on one zero, their energies agreed within 0.13 meV per atom in nine of ten, but about one magnetic run in fifty ended in another state."}, "notes": ["A learned potential took the relaxation's first steps, and DFT finished it. No distortion of lower symmetry was looked for, except any that an order of spins or orbitals brings, so the crystal may be unstable against one.", "The hull is built from a list of measured and predicted phases of these elements, in the same method. Most of those were relaxed by a learned potential and then loosely by DFT, which in a few left the potential's cell as it was.", "In our tests the cohesive energies of 22 transition metals missed by 0.4 eV per atom on average, and a compound carries its elements' errors in proportion.", "The states at the Fermi level are averaged over about 0.1 eV.", "A label such as Zr1 counts that element's sites, in the structure's order.", "The formation energy is relative to ω-Zr (lower in r²SCAN than its usual form), bcc V and ferromagnetic fcc Co (lower in r²SCAN than its usual form).", "The relaxed crystal is itself among the listed phases, one from the Materials Project.", "r²SCAN puts the magnetic metals Cr, Fe and Co too low in energy beside many of their compounds, so one that has been made can seem unstable, most of all where that element is among its competing phases. In our tests, the formation energies of CoSb, Co₂P, Zr₂Co, HfCo₂, FeGe, FeSi and Cr₃Si lay about 0.1 to 0.2 eV per atom above measured ones, but those of Pt's alloys with Cr or Fe (CrPt₃, FePt, FePt₃ and Fe₃Pt) lay about as far below."], "caution": "Some of these results are doubtful; see the notes after them.", "values": {"formation_energy_eV_per_atom": -0.151, "energy_above_hull_meV_per_atom": 61, "cohesive_energy_eV_per_atom": 5.18, "band_gap_eV": 0.0, "states_at_fermi_level_per_eV_per_atom": 0.79, "unenhanced_sommerfeld_coefficient_mJ_per_K2_per_mol_of_atoms": 1.86, "density_g_per_cm3": 7.43, "volume_Å3_per_atom": 14.98, "magnetic_order": "antiferromagnetic", "kind_of_order_is_decided_in_this_method": true, "net_moment_μB_per_formula_unit": 0.0, "dimensions_of_bonding": 3, "is_polar": true, "nearest_neighbours_Å": {"V–Co": 2.41, "Zr–Co": 2.82, "Zr–Zr": 2.85}, "neighbours": {"Zr1": "5 Co (3 at 2.82 and 2 at 3.00 Å), 7 V at 2.95 to 3.03 Å and 4 Zr (1 at 3.08, 2 at 3.12 and 1 at 3.14 Å)", "Zr2": "4 Zr (1 at 2.85, 1 at 3.08 and 2 at 3.12 Å), 7 Co (2 at 2.91, 4 at 2.92 and 1 at 2.99 Å) and 5 V (2 at 2.94, 1 at 2.96 and 2 at 2.98 Å)", "V1": "4 Co (2 at 2.41, 1 at 2.43 and 1 at 2.54 Å), 2 V at 2.61 Å and 6 Zr (1 at 2.96, 4 at 2.98 and 1 at 3.01 Å) [icosahedron]", "V2": "2 Co at 2.50 and 2.58 Å, 4 V (1 at 2.51, 1 at 2.59 and 2 at 2.61 Å) and 6 Zr (2 at 2.94, 2 at 2.95 and 2 at 3.03 Å) [icosahedron]", "Co1": "6 V (2 at 2.50, 2 at 2.54 and 2 at 2.58 Å) and 6 Zr (2 at 2.99 and 4 at 3.00 Å) [icosahedron]", "Co2 and Co3": "2 V at 2.41 to 2.43 Å, 4 Co at 2.48 to 2.61 Å and 6 Zr at 2.82 to 2.92 Å [icosahedron]"}, "lowest_mixture_of_other_formulas": [{"formula": "V3Co", "space_group": "Pm-3n", "share_of_atoms": 0.444, "formation_energy_eV_per_atom": -0.16, "structure_is_from": "the Materials Project"}, {"formula": "ZrCo", "space_group": "Pm-3m", "share_of_atoms": 0.444, "formation_energy_eV_per_atom": -0.318, "structure_is_from": "the Materials Project"}, {"formula": "Zr", "share_of_atoms": 0.111}], "energy_above_that_mixture_meV_per_atom": 61}, "structure": {"cell": {"a": 8.005, "b": 5.104, "c": 8.799}, "sites": [["Zr", "4c", 0.1964, 0, 0], ["Zr", "4c", 0.3221, 0, 0.3307], ["V", "4c", 0.2636, 0, 0.6633], ["V", "4d", 0, 0.2461, 0.2571], ["Co", "2a", 0, 0, 0.5032], ["Co", "2b", 0.5, 0, 0.8369], ["Co", "4e", 0.5, 0.2459, 0.08]], "relaxed_in": "r²SCAN", "before_relaxation": {"source": "a calculated one from the Materials Project", "space_group": "Amm2", "cell": {"a": 8.059, "b": 5.11, "c": 8.846}, "sites": [["Zr", "4c", 0.1967, 0, 0], ["Zr", "4c", 0.322, 0, 0.331], ["V", "4c", 0.2622, 0, 0.6634], ["V", "4d", 0, 0.2483, 0.2559], ["Co", "2a", 0, 0, 0.5006], ["Co", "2b", 0.5, 0, 0.8388], ["Co", "4e", 0.5, 0.2461, 0.0813]]}}, "notes_on_the_results": {"notes": ["Learned potentials relaxed some other structures of this formula and put them higher, and DFT didn't calculate them, so one may still be lower.", "DFT often gives a metal weak moments that the real one lacks, so this one's may not be real.", "In its magnetic order, a distortion strains the crystal by up to 0.2%, which is averaged out in the structure that is given."]}, "run_times": {"relaxation_and_ground_state": ["The learned potential PET-OMat, first guess at the structure, which DFT may not use (12 atoms): 10 s on 4 vCPUs (AMD EPYC).", "r²SCAN single point (12 atoms, 48 k-points, spin-polarised): 38 s on 4 vCPUs (Intel Xeon 6975P-C).", "r²SCAN single point (12 atoms, 480 k-points, spin-polarised): 1.8 min on 16 vCPUs (AMD EPYC).", "r²SCAN relaxation (12 atoms, 240 k-points, spin-polarised, 6 steps): 44 s on 16 vCPUs (AMD EPYC).", "r²SCAN single point (12 atoms, 288 k-points, light settings): 33 s on 4 vCPUs (AMD EPYC).", "r²SCAN single point, 13 runs (spin-polarised): from 22 s (12 atoms, 288 k-points, light settings) to 2.4 min (24 atoms, 144 k-points, light settings) on 16 vCPUs (AMD EPYC), summing to 17 min.", "r²SCAN relaxation (24 atoms, 120 k-points, spin-polarised, 7 steps): 5.0 min on 16 vCPUs (AMD EPYC).", "r²SCAN single point with band energies (24 atoms, 240 k-points, bands at 198 k-points, spin-polarised): 5.3 min on 16 vCPUs (AMD EPYC).", "Together these used 8.0 vCPU-hours."]}}